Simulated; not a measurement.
{"formula": "NpBe2Si2", "space_group": "P4/nmm", "property": "Mössbauer parameters", "of": {"nucleus": "237Np"}, "method": {"name": "r²SCAN", "program": "dft", "known_error": "In our tests its isomer shifts missed 6 measured ones by 6 mm/s on average, of a range of 92."}, "notes": ["The parameters are for atoms at rest. They are calculated with harder PAW data than usual. Velocities are for the γ ray of 59.54 keV. The coupling is eQVzz, for the ground level's tabulated quadrupole moment Q of +3886 mb (Stone, IAEA, INDC(NDS)-0833, 2021).", "The isomer shift is against NpAl₂, from the density at the nucleus by a straight line that is fitted to the measured shifts of 6 sites. So few sites, of which only one is in a metal, make the known error itself unsure. The one of Np(VI) was missed by 16 mm/s when it was left out of the fit. We haven't compared this nucleus's calculated couplings with measured ones.", "Spin–orbit coupling is left out, which can move the gradients at and beside Np. In our tests it moved some heavy elements' by next to nothing, and Bi's in Bi₂Se₃ by over half.", "The gradients are those of the magnetic state, whose order, uneven filling of the orbitals or slight distortion can give a site a gradient or an asymmetry that the structure's symmetry forbids.", "The remaining notes are on the crystal's structure and ground state.", "A partly filled 5f shell has several states in r²SCAN, and a calculation can end in one that is up to 0.1 eV per atom above the lowest, with another gap and another ranking of the magnetic orders. In our tests, r²SCAN's volumes for metals with moments on uranium, plutonium or americium ran from 6% too small to 15% too large.", "The ground state's moments on neptunium are the spins alone, without the orbital moments that spin–orbit coupling brings. The real moments on neptunium, and their order, may be quite different, and in many such metals they vanish.", "DFT can miss strong correlation in the 5f bands of neptunium, so the real states at the Fermi level may be quite different.", "r²SCAN can give a metal moments that are too large, or that the real one lacks, and can choose the wrong order."], "caution": "The crystal's structure or ground state is in some doubt; see the notes after the results.", "structure": {"origin_choice": 2, "cell": {"a": 3.928, "c": 9.301}, "sites": [["Np", "2c", 0.25, 0.25, 0.2511], ["Be", "2a", 0.75, 0.25, 0], ["Be", "2c", 0.25, 0.25, 0.6278], ["Si", "2b", 0.75, 0.25, 0.5], ["Si", "2c", 0.25, 0.25, 0.8696]], "relaxed_in": "r²SCAN", "starting_structure": "a calculated one from the Open Quantum Materials Database"}, "values": {"sites": {"Np": {"isomer_shift_mm_per_s": 13, "quadrupole_coupling_mm_per_s": null}}}, "ground_state": {"method": "r²SCAN", "program": "dft", "energy_above_hull_meV_per_atom": 16, "magnetic_order": "ferromagnetic", "kind_of_order_is_decided_in_this_method": false}, "notes_on_the_results": {"notes": ["At Np the calculation gives a quadrupole coupling eQVzz of +20.28 mm/s, from Vzz = +10.4 along c and η = 0.27, with Vzz in 10²¹ V/m².", "No quadrupole coupling is given as a value, since the f shell may be partly filled, and this calculation can't be relied on for which of its orbitals are filled.", "No hyperfine field is given, since at Np it usually comes mostly from the 5f electrons' orbital moment, which needs spin–orbit coupling.", "The remaining notes are on the crystal's structure and ground state.", "The magnetic order is undecided, since an order that lay near or below parallel spins in rougher runs has no final run on this structure.", "A distortion to a lower symmetry strains the crystal by up to 0.3%, which is averaged out in the structure that is given."]}, "run_times": {"this_property": ["r²SCAN single point with electric field gradients, 2 runs (20 atoms, spin-polarised, 800 eV cutoff): 3.2 min (300 k-points) and 4.8 min (640 k-points) on 16 vCPUs (Intel Xeon)."]}}